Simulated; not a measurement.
{"formula": "NaPbMnO4", "space_group": "Imma", "property": "electric field gradients and quadrupole couplings", "method": {"name": "r²SCAN+U (U = 1.7 eV on Mn)", "program": "dft", "known_error": "In our tests on 74 crystals, none a known magnet or with a U, 83 quadrupole couplings lay typically 10% from the measured ones, but small ones can be far off, and in four salts with nearly degenerate d orbitals Fe's Mössbauer splittings were mostly 1.6 to 3 times too large."}, "notes": ["The gradients are for atoms at rest. Vzz is the tensor's principal value of largest size. A coupling is the size of eQVzz/h, for the isotope's tabulated quadrupole moment Q (Stone, IAEA, INDC(NDS)-0833, 2021). A site's number counts its element's sites in the structure's order.", "Spin–orbit coupling is left out, which can move the gradients at and beside Pb. In our tests it moved some heavy elements' by next to nothing, and Bi's in Bi₂Se₃ by over half.", "We haven't compared a gradient at Pb with measurement, so the known error doesn't cover it.", "The gradients are those of the magnetic state, whose order, uneven filling of the orbitals or slight distortion can give a site a gradient or an asymmetry that the structure's symmetry forbids. Where it makes a site's atoms differ, the largest is given. An NQR line leaves out the hyperfine field of that order, which would split it.", "The remaining notes are on the crystal's structure and ground state.", "In our tests on oxides, the gap in r²SCAN with a U missed measured ones by 0.5 eV on average, and was about as often too wide as too narrow.", "r²SCAN+U can choose the wrong magnetic order, or give one to a crystal that really has none."], "caution": "Some of these results are doubtful; see the notes after them.", "structure": {"cell": {"a": 5.936, "b": 6.528, "c": 9.7}, "sites": [["Na", "4e", 0, 0.25, 0.6493], ["Pb", "4a", 0, 0, 0], ["Mn", "4c", 0.25, 0.25, 0.25], ["O", "8h", 0, 0.0533, 0.2325], ["O", "8i", 0.2366, 0.25, 0.0099]], "relaxed_in": "r²SCAN+U (U = 1.7 eV on Mn)", "starting_structure": "a calculated one from the Alexandria database"}, "values": {"sites": {"Na": {"Vzz_1e21_V_per_m2": 0.56, "asymmetry": 0.46, "Vzz_axis": "along a", "isotope": "23Na", "quadrupole_coupling_size_MHz": 1.4, "highest_NQR_line_MHz": 0.727}, "Pb": {"Vzz_1e21_V_per_m2": 27.4, "asymmetry": 0.96}, "Mn": {"Vzz_1e21_V_per_m2": 2.9, "asymmetry": 0.78, "isotope": "55Mn", "quadrupole_coupling_size_MHz": 23.2, "highest_NQR_line_MHz": 6.36}, "O1": {"Vzz_1e21_V_per_m2": -4.5, "asymmetry": 0.2, "isotope": "17O", "quadrupole_coupling_size_MHz": 2.79, "highest_NQR_line_MHz": 0.829}, "O2": {"Vzz_1e21_V_per_m2": -7.61, "asymmetry": 0.95, "isotope": "17O", "quadrupole_coupling_size_MHz": 4.71, "highest_NQR_line_MHz": 1.26}}}, "ground_state": {"method": "r²SCAN+U", "program": "dft", "energy_above_hull_meV_per_atom": 102, "magnetic_order": "antiferromagnetic"}, "notes_on_the_results": {"notes": ["Where the asymmetry is near 1, Vzz's sign and axis say little.", "The remaining notes are on the crystal's structure and ground state.", "The electrons with a U may settle in several states, and this is the lowest that a search found in this cell."]}, "run_times": {"this_property": ["r²SCAN+U single point with electric field gradients (14 atoms, 240 k-points, spin-polarised): 28 s on 16 vCPUs (Intel Xeon)."]}}